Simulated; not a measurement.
{"formula": "La2O3", "space_group": "P-3m1", "property": "relaxed structure and ground state", "method": {"name": "AM05", "program": "VASP 6.6.1", "in_general": "The crystal is relaxed with density functional theory in VASP, a plane-wave PAW code, using AM05, a GGA functional, with spin. DFT starts from a learned potential's guess (PET-MAD or PET-OMat) where that lies near the starting structure, and from the starting structure too where the guess goes far. A few collinear magnetic orders are tried wherever a moment survives, and the relaxation keeps the starting symmetry unless such an order lowers it. All this is at 0 K, for perfectly ordered crystals, without zero-point energy, spin–orbit coupling, a Hubbard U or long-range dispersion forces. VASP gives the energies, forces and stresses, and our own optimiser moves the atoms and the cell, with the stress corrected for the finite cutoff."}, "structure": {"cell": {"a": 3.907, "c": 6.064}, "sites": [["La", "2d", "1/3", "2/3", 0.2463], ["O", "1a", 0, 0, 0], ["O", "2d", "1/3", "2/3", 0.6455]], "relaxed_in": "AM05", "starting_structure": "a calculated one from the Materials Project", "before_relaxation": {"space_group": "P-3m1", "cell": {"a": 3.931, "c": 6.112}, "sites": [["La", "2d", "1/3", "2/3", 0.2462], ["O", "1a", 0, 0, 0], ["O", "2d", "1/3", "2/3", 0.6459]]}}, "values": {"volume_Å3_per_atom": 16.04, "density_g_per_cm3": 6.75, "band_gap_eV": 3.84, "least_direct_gap_eV": 3.95, "magnetic_order": "none"}, "notes_on_the_results": {"notes": ["Relaxed La₂O₃: space group P-3m1, 5 atoms in the primitive cell, 16.04 Å³ per atom, 6.75 g/cm³", "Neighbours: La has 7 O (3 at 2.35, 1 at 2.42 and 3 at 2.71 Å). O1 has 6 La at 2.71 Å. O2 has 4 La (3 at 2.35 and 1 at 2.42 Å). The shortest La–La distance is 3.74 Å.", "Elemental O couldn't be calculated in AM05, so there is no formation energy.", "Magnetism: no moments survive from a start with parallel spins.", "Band gap (AM05): 3.84 eV, indirect, from L to M. The least direct gap is 3.95 eV, at K."]}, "run_times": {"this_calculation": ["VASP, AM05 single point, 2 runs (5 atoms): 24 s (75 k-points, spin-polarised, light settings) and 27 s (288 k-points) on 16 vCPUs (AMD EPYC).", "The learned potential PET-OMat, finite-difference Hessian to precondition DFT's relaxation (5 atoms): 10 s on 4 vCPUs (AMD EPYC).", "VASP, AM05 relaxation (5 atoms, 75 k-points, 3 steps): 44 s on 16 vCPUs (AMD EPYC).", "VASP, AM05 single point with band energies (5 atoms, 144 k-points, bands at 204 k-points): 45 s on 16 vCPUs (Intel Xeon).", "Together these used 38 vCPU-minutes."]}}